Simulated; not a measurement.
{"formula": "AgInSnSe4", "space_group": "I-4", "property": "relaxed structure and formation energy", "method": {"name": "r²SCAN+rVV10", "program": "dft"}, "notes": ["A learned potential took the relaxation's first steps, and DFT finished it. No distortion of lower symmetry was looked for, except any that an order of spins or orbitals brings, so the crystal may be unstable against one.", "The values with spin–orbit coupling rest on a further run, with no atom moved. All the others leave it out.", "The hull is built from a list of measured and predicted phases of these elements, in the same method. Most of those were relaxed by a learned potential and then loosely by DFT, which in a few left the potential's cell as it was.", "In our tests the cohesive energies of 22 transition metals missed by 0.4 eV per atom on average, and a compound carries its elements' errors in proportion.", "The formation energy is relative to fcc Ag, fcc In, grey Sn and trigonal Se.", "Our list of phases has no other structure of this formula, so none was compared.", "The relaxed crystal is itself among the listed phases, one from the Materials Project.", "r²SCAN+rVV10 puts Cu's and Ag's filled d levels too high, so such a compound's gap is typically 0.6 to 1.1 eV too narrow, and can close."], "structure": {"cell": {"a": 5.866, "c": 11.311}, "sites": [["Ag", "2a", 0, 0, 0], ["In", "2c", 0, 0.5, 0.25], ["Sn", "2b", 0, 0, 0.5], ["Se", "8g", 0.218, 0.2672, 0.6374]], "relaxed_in": "r²SCAN+rVV10", "before_relaxation": {"source": "a calculated one from the Materials Project", "space_group": "I-4", "cell": {"a": 6.028, "c": 11.45}, "sites": [["Ag", "2a", 0, 0, 0], ["In", "2c", 0, 0.5, 0.25], ["Sn", "2b", 0, 0, 0.5], ["Se", "8g", 0.2232, 0.261, 0.6356]]}}, "values": {"formation_energy_eV_per_atom": -0.469, "energy_above_hull_meV_per_atom": 6, "cohesive_energy_eV_per_atom": 3.34, "band_gap_eV": 1.06, "gap_is_direct": true, "least_direct_gap_eV": 1.06, "density_g_per_cm3": 5.61, "volume_Å3_per_atom": 27.8, "magnetic_order": "none", "formation_energy_with_spin_orbit_eV_per_atom": -0.467, "band_gap_with_spin_orbit_eV": 0.97, "least_direct_gap_with_spin_orbit_eV": 0.97, "dimensions_of_bonding": 3, "is_polar": false, "nearest_neighbours_Å": {"Sn–Se": 2.55, "In–Se": 2.61, "Ag–Se": 2.65}, "neighbours": {"Ag": "4 Se at 2.65 Å [AgSe₄ tetrahedron]", "In": "4 Se at 2.61 Å [InSe₄ tetrahedron, angles 104 to 122°]", "Sn": "4 Se at 2.55 Å [SnSe₄ tetrahedron, angles 105 to 112°]", "Se": "1 Sn at 2.55 Å, 1 In at 2.61 Å and 1 Ag at 2.65 Å"}, "lowest_mixture_of_other_formulas": [{"formula": "AgInSe2", "space_group": "I-42d", "share_of_atoms": 0.571, "formation_energy_eV_per_atom": -0.499, "structure_is_from": "the Materials Project"}, {"formula": "SnSe2", "space_group": "P-3m1", "share_of_atoms": 0.429, "formation_energy_eV_per_atom": -0.443, "structure_is_from": "the Materials Project"}], "energy_above_that_mixture_meV_per_atom": 6}, "measured": ["Measured on AgInSnSe4 (tetragonal): band gap 0.94 eV."], "notes_on_the_results": {"notes": ["Through its 4 Se, Ag shares corners with 4 In and 4 Sn. Through its 4 Se, In shares corners with 4 Ag and 4 Sn. Through its 4 Se, Sn shares corners with 4 Ag and 4 In.", "No moments survive from a start with parallel spins.", "The band gap is direct, at Γ."], "on_the_method": {"known_error": "On compounds with a large volume per atom in our tests, it missed measured formation enthalpies by 0.06 eV per atom and volumes by 1.7% on average. Its competing phases and elements may have used any of our builds. Put on one zero, their energies agreed within 0.13 meV per atom in nine of ten, but about one magnetic run in fifty ended in another state."}}, "run_times": {"relaxation_and_ground_state": ["The learned potential PET-MAD, first guess at the structure, which DFT may not use (7 atoms): 12 s on 4 vCPUs (AMD EPYC).", "r²SCAN+rVV10 single point, 3 runs (7 atoms): from 7 s (32 k-points) to 14 s (200 k-points) on 4 vCPUs (AMD EPYC), summing to 31 s.", "r²SCAN+rVV10 relaxation (7 atoms, 4×4×4 k-mesh, 6 steps): 16 s on 4 vCPUs (AMD EPYC).", "r²SCAN+rVV10 single point with band energies, 2 runs (7 atoms, 4×4×4 k-mesh): 8 s (bands at 3 k-points) and 18 s (bands at 62 k-points) on 4 vCPUs (AMD EPYC).", "r²SCAN+rVV10+SOC single point with band energies (7 atoms, 32 k-points, bands at 8 k-points): 18 s on 4 vCPUs (AMD EPYC).", "Together these used 6.9 vCPU-minutes."]}}